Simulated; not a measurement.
{"formula": "BaIr2Zn", "space_group": "R-3m", "property": "Mössbauer parameters", "of": {"nucleus": "193Ir"}, "method": {"name": "r²SCAN", "program": "dft", "known_error": "These runs use's own PAW data, which differ from the ground state's."}, "notes": ["Spin–orbit coupling is left out, which can move the gradients at and beside Ir. In our tests it moved some heavy elements' by next to nothing, and Bi's in Bi₂Se₃ by over half."], "caution": "The crystal's structure or ground state is in some doubt; see the notes after the results.", "values": {"sites": {"Ir": {"isomer_shift_mm_per_s": 1.13, "quadrupole_splitting_mm_per_s": 2.41, "Vzz_1e21_V_per_m2": 15.6, "asymmetry": 0, "Vzz_axis": "along c"}}}, "structure": {"cell": {"a": 4.447, "c": 16.882}, "sites": [["Ba", "3a", 0, 0, 0], ["Ir", "6c", 0, 0, 0.1753], ["Zn", "3b", 0, 0, 0.5]], "relaxed_in": "r²SCAN", "starting_structure": "a calculated one from the Alexandria database"}, "ground_state": {"method": "r²SCAN", "program": "dft", "energy_above_hull_meV_per_atom": 37, "magnetic_order": "none"}, "notes_on_the_results": {"notes": ["The parameters are for atoms at rest. Velocities are for the γ ray of 73 keV. The splitting has the sign of eQVzz, for the ground level's tabulated quadrupole moment Q of +751 mb (Stone, IAEA, INDC(NDS)-0833, 2021).", "By Löwdin's projections in the DFT code, Ir's d orbitals hold 8.15 electrons, and dxy + dx²−y² − (dxz + dyz)/2 − dz² is −0.43, with z along the axis of Vzz. These counts move charge from anions to cations, so they compare only between sites with like neighbours, and to about 0.03 electron. A positive imbalance makes Vzz more positive, but uneven p orbitals, which aren't counted, often outweigh it.", "The isomer shift is against Ir metal, from the density at the nucleus by a straight line that is fitted to the measured shifts of 7 sites. So few sites make the known error itself unsure, and five of them are complex ions, which we calculated in salts of our own choice.", "The remaining notes are on the crystal's structure and ground state.", "Another structure of this formula, one from Alexandria in space group R3m, lies 9 meV per atom below the crystal."]}, "run_times": {"this_property": ["r²SCAN single point with electric field gradients (4 atoms, 12,800 k-points): 70 s on 4 vCPUs (Intel Xeon).", "r²SCAN single point with electric field gradients on a coarser k-mesh as a check (4 atoms, 5,324 k-points): 27 s on 4 vCPUs (Intel Xeon).", "r²SCAN single point (4 atoms, 2,560 k-points): 23 s on 4 vCPUs (AMD EPYC).", "Together these used 8.0 vCPU-minutes."]}}